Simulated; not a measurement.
{"formula": "C13H11NOS", "space_group": "P2_1", "property": "orbital make-up of the electronic states", "method": {"name": "r²SCAN+rVV10, with Löwdin's projections of the states", "program": "our DFT code", "known_error": "In our tests on 61 crystals, our DFT code and VASP agreed within 0.05 eV on a centre and 1 point on a share nine times in ten, but another choice of orbitals often changes a share by 10 to 60% of itself, and typically moves a centre by 0.1 eV, or by 0.3 for an early metal's d and 0.7 for a metal's p."}, "notes": ["Our DFT code projects the states on free atoms' orbitals, made orthogonal by Löwdin's method, and our own script averages over energy, so counts and shares are approximate.", "A shell's centre is the mean energy of the middle 80% of its filled states, over all its element's atoms, and its marks are the means around their 10% and 90% points. Its count includes its share of the bonds, so a formally empty shell has one too.", "Energies are from the valence-band top, and states are counted down to −12 eV. A shell may have gaps between its marks, so its centre is a mean and needn't be a level. Weight in a distant band can pull a mark far out, and the centre too.", "The shares of the highest filled and the lowest empty state are means over any states that are degenerate with them. Those within 0.3 eV can differ, since a flatter band nearby can outweigh that state.", "The rest of the states lies in shells that aren't named, such as most elements' outer s, or in no orbital, as between the atoms.", "The remaining notes are on the crystal's structure and ground state.", "In a crystal of molecules, the gap in r²SCAN+rVV10 was typically 35 to 45% narrower than by G₀W₀ in our tests."], "caution": "Some of these results are doubtful; see the notes after them.", "structure": {"cell": {"a": 5.668, "b": 8.423, "c": 10.851, "beta": 96.18}, "sites": [["C", "2a", 0.0076, 0, 0.163], ["C", "2a", 0.0555, 0.7734, 0.7031], ["C", "2a", 0.0941, 0.8687, 0.0861], ["C", "2a", 0.1305, 0.2689, 0.2224], ["C", "2a", 0.1484, 0.7095, 0.153], ["C", "2a", 0.1776, 0.5072, 0.7644], ["C", "2a", 0.1576, 0.1307, 0.1563], ["C", "2a", 0.2082, 0.6452, 0.6966], ["C", "2a", 0.3123, 0.9428, 0.0372], ["C", "2a", 0.3275, 0.1655, 0.602], ["C", "2a", 0.3322, 0.718, 0.2628], ["C", "2a", 0.4263, 0.2845, 0.5389], ["C", "2a", 0.4655, 0.1274, 0.7153], ["H", "2a", 0.0339, 0.345, 0.9949], ["H", "2a", -0.0197, 0.6634, 0.1798], ["H", "2a", 0.0799, 0.8786, 0.6484], ["H", "2a", 0.1595, 0.1111, 0.5688], ["H", "2a", 0.2105, 0.625, 0.0869], ["H", "2a", 0.2508, 0.3681, 0.2173], ["H", "2a", 0.295, 0.4067, 0.7586], ["H", "2a", 0.3512, 0.6515, 0.638], ["H", "2a", 0.3587, 0.3389, 0.4522], ["H", "2a", 0.4188, 0.0376, 0.7801], ["H", "2a", 0.457, 0.1746, 0.0578], ["O", "2a", 0.4486, 0.8785, 0.9718], ["N", "2a", 0.33, 0.0951, 0.078], ["S", "2a", 0.3135, 0.85, 0.3836]], "relaxed_in": "r²SCAN+rVV10", "starting_structure": "a measured one from the Crystallography Open Database"}, "values": {"filled_shells": {"C 2p": {"electrons_per_atom": 2.8, "centre_eV": -4.75, "lower_mark_eV": -8.9, "upper_mark_eV": -0.7}, "H 1s": {"electrons_per_atom": 0.7, "centre_eV": -5.88, "lower_mark_eV": -9.5, "upper_mark_eV": -3.2}, "O 2p": {"electrons_per_atom": 4.7, "centre_eV": -3.62, "lower_mark_eV": -7.0, "upper_mark_eV": -1.0}, "N 2p": {"electrons_per_atom": 3.6, "centre_eV": -5.98, "lower_mark_eV": -10.3, "upper_mark_eV": -0.9}, "S 3p": {"electrons_per_atom": 3.7, "centre_eV": -3.18, "lower_mark_eV": -7.3, "upper_mark_eV": -1.0}}, "shares_within_0.3_eV_of_the_valence_band_top_percent": {"C 2p": 71, "N 2p": 17, "O 2p": 9, "S 3p": 1, "H 1s": 1, "the rest": 1}, "shares_within_0.3_eV_of_the_conduction_band_bottom_percent": {"C 2p": 74, "S 3p": 6, "O 2p": 5, "H 1s": 5, "N 2p": 1, "the rest": 9}, "shares_of_the_highest_filled_state_percent": {"C 2p": 69, "N 2p": 18, "O 2p": 11, "S 3p": 1, "H 1s": 1, "the rest": 1}, "shares_of_the_lowest_empty_state_percent": {"C 2p": 71, "O 2p": 10, "H 1s": 8, "N 2p": 2, "the rest": 8}}, "ground_state": {"method": "r²SCAN+rVV10", "program": "our DFT code", "energy_above_hull_meV_per_atom": 172, "magnetic_order": "none"}, "notes_on_the_results": {"notes": ["What a shell has below the lowest energy that is counted, as in the 2s bands of N, O and F, is left out, so its count can be short. That limit may run through a band here, so the marks and centres of N 2p may depend on it."]}, "run_times": {"this_property": ["Our DFT code, r²SCAN+rVV10 single point with density of states (54 atoms, 45 k-points, 420-point k-mesh for the density of states): 97 s on 16 vCPUs (AMD EPYC)."]}}